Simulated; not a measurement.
{"formula": "Sr3SeS2", "space_group": "P-3m1", "property": "Seebeck coefficient against doping and temperature", "of": {"carriers": "holes"}, "method": {"name": "Boltzmann equation at a constant relaxation time, on r²SCAN's bands with spin–orbit coupling and without rVV10", "program": "The DFT code and BoltzTraP2 26.3.1", "known_error": "In our only tests with gaps over 1 eV in r²SCAN, on three oxides and TiCoSb, whose gaps reach 2.2 eV, it fell short of all 14 measured coefficients, typically by a third. Our checks add no k-points between the lines that a note describes, so a value can occasionally be off by several times what they show, above all where many bands cross near an edge, as in a supercell."}, "notes": ["Each mass is that of one parabolic band with as many holes and the same conductivity or Seebeck coefficient.", "The values without an axis are for grains of all orientations side by side.", "While one sign of carrier conducts, the coefficient depends on how the relaxation time changes with energy, and not on its length. The second set of values has scattering in proportion to the density of states, which in doped crystals missed measurements by more, nearly always falling short, and sometimes had the wrong sign.", "Doping only moves the Fermi level in the static crystal's bands, which is crude at 10²¹ per cm³. Phonon drag and polarons are left out, and whether the crystal can be so doped or so heated isn't calculated.", "The remaining notes are on the crystal's structure and ground state.", "The gap in r²SCAN+rVV10 is typically 20 to 30% too narrow, by our tests."], "caution": "Some of these results are doubtful; see the notes after them.", "values": {"net_doping_per_cm3": [1e+18, 1e+19, 1e+20, 1e+21], "seebeck_coefficient_microvolt_per_K": {"300 K": [482, 292, 141, 45], "600 K": [612, 416, 232, 93], "900 K": [686, 488, 296, 138]}, "seebeck_coefficient_with_scattering_by_density_of_states_microvolt_per_K": {"300 K": [395, 204, 61, 14], "600 K": [513, 317, 140, 32], "900 K": [586, 389, 201, 58]}, "seebeck_coefficient_by_axis_microvolt_per_K": {"a": {"300 K": [481, 290, 143, 48], "600 K": [617, 421, 238, 98], "900 K": [693, 495, 303, 142]}, "c": {"300 K": [488, 296, 134, 24], "600 K": [591, 394, 204, 58], "900 K": [652, 454, 261, 106]}}, "conductivity_over_relaxation_time_1e18_per_ohm_m_s": {"300 K": [0.03, 0.29, 2.5, 16], "600 K": [0.022, 0.22, 2.1, 15], "900 K": [0.018, 0.18, 1.8, 14]}, "conductivity_over_relaxation_time_by_axis_1e18_per_ohm_m_s": {"a": {"300 K": [0.035, 0.34, 2.9, 21], "600 K": [0.027, 0.27, 2.5, 20], "900 K": [0.023, 0.23, 2.2, 19]}, "c": {"300 K": [0.018, 0.18, 1.6, 6.6], "600 K": [0.013, 0.13, 1.2, 6.0], "900 K": [0.0092, 0.092, 0.86, 5.4]}}, "fermi_level_below_the_valence_band_top_eV": {"300 K": [-0.08, -0.01, 0.07, 0.24], "600 K": [-0.23, -0.11, 0.02, 0.22], "900 K": [-0.41, -0.23, -0.04, 0.19]}, "conductivity_mass_in_electron_masses": {"300 K": [0.95, 0.98, 1.1, 1.7], "600 K": [1.3, 1.3, 1.4, 1.8], "900 K": [1.5, 1.5, 1.6, 2.0]}, "seebeck_mass_in_electron_masses": {"300 K": [0.92, 0.95, 1.2, 1.5], "600 K": [1.3, 1.3, 1.4, 1.6], "900 K": [1.5, 1.5, 1.5, 1.8]}, "highest_power_factor_over_relaxation_time_1e10_W_per_m_K2_s": {"300 K": 5.3, "600 K": 14, "900 K": 27}, "doping_at_that_power_factor_per_cm3": {"300 K": 2e+20, "600 K": 4e+20, "900 K": 1e+21}, "seebeck_coefficient_at_that_power_factor_microvolt_per_K": {"300 K": 104, "600 K": 138, "900 K": 138}, "gap_of_these_bands_eV": 2.61}, "structure": {"cell": {"a": 4.306, "c": 10.556}, "sites": [["Sr", "1a", 0, 0, 0], ["Sr", "2d", "1/3", "2/3", 0.3259], ["Se", "1b", 0, 0, 0.5], ["S", "2d", "1/3", "2/3", 0.837]], "relaxed_in": "r²SCAN+rVV10", "starting_structure": "a calculated one from the Open Quantum Materials Database"}, "ground_state": {"method": "r²SCAN+rVV10", "program": "dft", "energy_above_hull_meV_per_atom": 5, "magnetic_order": "none"}, "notes_on_the_results": {"notes": ["The bands have a gap of 2.61 eV, against a gap of 2.71 eV without spin–orbit coupling.", "Within 0.3 eV of their top, the valence bands have maxima at Γ (one valley) and at Γ (one valley, 0.08 eV lower).", "The sums count the calculated bands' states within 1.2 eV of the band edges, with BoltzTraP2's limit on the Fermi function's argument (fd._FD_XMAX) set to 60. For the second set, our script finds the mean squared velocity at each energy in bins of 0.005 meV, on up to eight randomly shifted k-meshes.", "BoltzTraP2 interpolated the bands from 469 k-points that symmetry leaves distinct, and misses further points near the edges by about 1 meV. The crystal's lattice planes lie up to 10.6 Å apart, so each k-point near a band edge was put on a line of 12 across the zone, at right angles to those planes. As a check, the sums were repeated with lines of half as many, and with a Fourier series that is smoother from one line to the next, each time with other random shifts. That changes the given tables of Seebeck coefficients and conductivities by 1% or less, with a coefficient's size taken as at least 86 μV/K and at most 500.", "The highest power factor is sought among the dopings of 10¹⁷ to 10²¹ per cm³ that give the coefficient the carriers' own sign, and leave the Fermi level within 0.5 eV of the gap. At 900 K it is still rising at one of those limits."]}, "run_times": {"this_property": ["r²SCAN single point, 2 runs (6 atoms): 6 s (81 k-points) and 8 s (243 k-points) on 4 vCPUs (AMD EPYC).", "r²SCAN single point with band energies, 2 runs (6 atoms, 81 k-points): 6 s (bands at 11 k-points) and 9 s (bands at 58 k-points) on 4 vCPUs (AMD EPYC).", "r²SCAN+SOC single point with band energies, 3 runs (6 atoms, 81 k-points): from 8 s (bands at 31 k-points) to 12 s (bands at 91 k-points) on 16 vCPUs (AMD EPYC), summing to 31 s.", "r²SCAN+SOC single point with band energies, 2 runs (6 atoms, 81 k-points): 92 s (bands at 142 k-points) and 94 s (bands at 141 k-points) on 4 vCPUs (Intel Xeon).", "BoltzTraP2, band interpolation and Boltzmann transport, 3 runs (6 atoms, 8 bands): from 18 s (469 irreducible k-points) to 19 s (364 irreducible k-points) on 4 vCPUs (AMD EPYC), summing to 55 s.", "BoltzTraP2, band interpolation and search for valleys (6 atoms, 8 bands, 192 irreducible k-points): 2 s on 4 vCPUs (AMD EPYC).", "Together these used 26 vCPU-minutes."]}}